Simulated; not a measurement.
{"formula": "Sm4Mg3Co2", "space_group": "P2/m", "property": "magnetic ground state among collinear orders", "method": {"name": "r²SCAN", "program": "our DFT code", "known_error": "On metals of V to Ni other than oxides and halides in our tests, it told rightly whether a magnet has a net moment or is an antiferromagnet in 82 of 96, made strong magnets' net moments 14% too large on average, and gave moments to 13 of 22 that have no magnetic order. Its competing phases and elements may have used one too. Put on one zero, their energies agreed within 0.13 meV per atom in nine of ten, but about one magnetic run in fifty ended in another state."}, "notes": ["The moments are spins alone, and a site's is that within a sphere whose radius is about 0.4 of its atom's shortest bond.", "A label such as Sm1 counts that element's sites, in the structure's order.", "Sm is calculated as trivalent, with its 4f electrons held in the core, so their moment and levels are left out. Its PAW file is pslibrary's, regenerated with an added f projector that was set by agreement with VASP.", "r²SCAN puts the magnetic metals Cr, Fe and Co too low in energy beside many of their compounds, so one that has been made can seem unstable, most of all where that element is among its competing phases.", "r²SCAN can give a metal moments that are too large, or that the real one lacks, and can choose the wrong order."], "caution": "Some of these results are doubtful; see the notes after them.", "values": {"magnetic_order_without_4f_moments": "antiferromagnetic", "kind_of_order_is_decided_in_this_method": false, "net_moment_without_4f_moments_μB_per_formula_unit": 0.0, "site_moments_without_4f_moments_μB": {"Sm1": [0.12, -0.12], "Sm2": [0.12, -0.12], "Mg1": [0.04, -0.04], "Co": [1.29, -1.29]}, "list_of_orders": [{"order": "the ground state's order (spins opposed in none of the Co–Co pairs at 2.34 Å, none at 3.69 Å, none at 6.21 Å and all at 7.14 Å)", "energy_meV_per_magnetic_atom": -1.2}, {"order": "parallel spins", "energy_meV_per_magnetic_atom": 0}, {"order": "spins opposed in none of the Co–Co pairs at 2.34 Å, none at 3.69 Å, all at 6.21 Å and all at 7.14 Å", "energy_meV_per_magnetic_atom": 1.8}, {"order": "spins opposed in none of the Co–Co pairs at 2.34 Å, none at 3.69 Å, all at 6.21 Å and none at 7.14 Å", "energy_meV_per_magnetic_atom": 3.4}, {"order": "spins opposed in all of the Co–Co pairs at 2.34 Å, none at 3.69 Å, none at 6.21 Å and none at 7.14 Å", "energy_meV_per_magnetic_atom": 91}]}, "structure": {"cell": {"a": 7.696, "b": 3.686, "c": 8.446, "beta": 109.19}, "sites": [["Sm", "2m", 0.093, 0, 0.7216], ["Sm", "2m", 0.393, 0, 0.1809], ["Mg", "1b", 0, 0.5, 0], ["Mg", "2n", 0.2967, 0.5, 0.5022], ["Co", "2n", 0.3531, 0.5, 0.8993]], "relaxed_in": "r²SCAN", "starting_structure": "a calculated one from the Materials Project"}, "ground_state": {"method": "r²SCAN", "program": "our DFT code", "energy_above_hull_meV_per_atom": 18}, "notes_on_the_results": {"notes": ["By their coarse meshes of k-points, the list's energies can be several meV off.", "The magnetic order is undecided, since the lowest states are too close to rank with confidence. One of them has a net moment of 1.2 μB per formula unit, and the values are for another. Spins are parallel out to 6.21 Å, and opposed in all of the Co–Co pairs at 7.14 Å and in none at 7.22 Å. The spins form (001) layers 1.6 to 6.4 Å apart, two up and two down.", "This is the lowest state found from 18 collinear starts. The list's distances and energies, per Co, are from rougher runs with fewer k-points, on the structure relaxed from parallel spins. With the full k-points, and relaxed only where that promised a gain, this state lies 3.1 meV per Co below parallel spins. Relaxing this order promised next to no gain, so its structure is the one to which the parallel start relaxed. The list leaves out further states, from +40 up."]}}